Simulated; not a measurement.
{"formula": "Ca2Ag7In12", "space_group": "P-6", "property": "plasma frequency and Fermi velocity", "method": {"name": "r²SCAN", "program": "The DFT code and BoltzTraP2 26.3.1", "known_error": "In our tests on 28 metals, its plasma frequencies missed the measured ones by 13% in the median and were mostly too high, most of all in the magnets Fe and FeSn, at 1.7 and 2.6 times the measured."}, "notes": ["BoltzTraP2 interpolated the bands from 968 irreducible k-points. The sums over the Fermi surface are at 300 K, without spin–orbit coupling. The plasma frequency is Drude's, unscreened. All electrons are taken to have one mean free path λ, which isn't calculated. Correlations that make electrons heavier are left out."], "values": {"plasma_frequency_eV": 4.01, "rms_fermi_velocity_1e5_m_per_s": 6.23, "resistivity_times_mean_free_path_1e-16_ohm_m2": 20.6, "lowest_plasma_frequency_eV": 3.41, "highest_plasma_frequency_eV": 4.99, "resistivity_times_mean_free_path_along_best_axis_1e-16_ohm_m2": 14.0, "resistivity_times_mean_free_path_along_worst_axis_1e-16_ohm_m2": 27.0}, "structure": {"cell": {"a": 11.391, "c": 4.35}, "sites": [["Ca", "1a", 0, 0, 0], ["Ca", "1d", "1/3", "2/3", 0.5], ["Ag", "1e", "2/3", "1/3", 0], ["Ag", "3j", 0.0809, 0.4713, 0], ["Ag", "3k", 0.2337, 0.1959, 0.5], ["In", "3j", 0.11, 0.7257, 0], ["In", "3j", 0.3828, 0.1737, 0], ["In", "3k", 0.0504, 0.2891, 0.5], ["In", "3k", 0.5292, 0.4223, 0.5]], "relaxed_in": "r²SCAN", "starting_structure": "a calculated one from the Alexandria database"}, "ground_state": {"method": "r²SCAN", "program": "dft", "energy_above_hull_meV_per_atom": 53, "magnetic_order": "none"}, "notes_on_the_results": {"notes": ["The plasma frequency is 3.41 eV in the ab plane and 4.99 along c, with a root mean square of 4.01. On their own k-mesh, these sums have 0.37 states per eV and atom at the Fermi level.", "The resistivity times λ is 27.0 × 10⁻¹⁶ Ω m² in the ab plane and 14.0 along c, with a harmonic mean of 20.6."]}, "run_times": {"this_property": ["r²SCAN single point with band energies, 10 runs (21 atoms, 144 k-points): from 29 s (bands at 24 k-points) to 4.9 min (bands at 416 k-points) on 16 vCPUs, summing to 30 min.", "BoltzTraP2, band interpolation and Boltzmann transport, 5 runs (21 atoms): from 3 s (10 bands, 24 irreducible k-points) to 12 s (13 bands, 968 irreducible k-points) on 4 vCPUs (Intel Xeon), summing to 38 s.", "Together these used 8.0 vCPU-hours."]}}